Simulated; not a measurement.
{"material": "NiGe on AlP(001)", "family": "semiconductors under one contact", "design": {"semiconductor": "AlP", "face": "(001)", "contact": "NiGe"}, "name": "NiGe on AlP(001)", "semiconductor": "AlP", "semiconductor_face": "(001)", "contact": "NiGe", "contact_structure": "MnP type", "contact_space_group": "Pnma", "spin": "none, so any magnetic order is left out", "terminating_element": null, "segregated_element": null, "method": "Periodic cells of alternating semiconductor and contact, each with two interfaces and its own orientation of the contact, which takes the strain. The learned potential PET-MAD chose each cell's endings and arrangement. Our DFT code then relaxed all but the semiconductor's middle in r²SCAN (PAW, 480 eV). A barrier joins r²SCAN's Fermi level to the bulk's HSE06 band edges through the electrostatic potential in that middle, with spin–orbit coupling in the valence edge. It and the interface energy are means of the cell's two interfaces. The interface energy is against the bulk semiconductor and the strained contact, whose strain energy is the learned potential's, at the chemical potentials given, and against the pure element for any added atoms. A relaxation has settled once its forces are under 0.12 eV/Å and the next step promises under 0.03 eV, or once they are under 0.35 eV/Å and two steps have gained under 0.03 eV.", "check_against_measurements": {"summary": "The calculated electron barriers were compared with 84 published values, for cleanly laid metals and a few silicides on 16 semiconductors, and their difference between two semiconductors under one contact was 0.42 eV off (root mean square), or 0.38 eV without two partly finished cases. Diamond, SiC, GaN and ZnO were then set aside, as their barriers had been 0.6 to 1.2 eV off in separate checks of changing the contact, and on the other eleven it was 0.30 eV off, against 0.58 eV for predicting none, with barriers that were 0.16 eV too low on average, and nearly 0.4 eV on ZnS, ZnTe and CdTe. The difference between two contacts on one III–V crystal was worse than predicting none, and so was that between two nitrides or other such compounds on Si or Ge. On Ge, counting a later comparison, six of the seven contacts that were calculated under 0.35 eV measure 0.49 to 0.60. The ordered alloys, InAs, GaSb, AlSb, AlP, BP, BAs, BeTe, CdSe, the polar faces of CdS, compound contacts on any of these but Si and Ge, hole barriers, interface energies and the effect of changing the face are unchecked.", "properties": {"electron barrier": {"bar": "missed, with an error in a change of 0.42 eV, against a bar of 0.40 and 1.50 for predicting no change, once two partly finished cases are counted", "least_change_taken_as_resolved": "0.45 eV"}}, "failed": {"a barrier's change between two contacts on one III–V crystal": "an error in a change of 0.22 eV, against a bar of 0.40 and 0.17 for predicting no change", "a barrier's change between two nitrides or other such compounds on Si or Ge": "an error in a change of 0.36 eV, against a bar of 0.40 and 0.26 for predicting no change"}}, "notes": ["every interface is clean and at 0 K; the search lets the outer 3 to 4 Å of each crystal mix, which for a reactive metal can take up most or all of the contact, as that may be only 11 Å thick", "the search is short and can miss the lowest arrangement, and the barriers have no image lowering or band bending", "the k-mesh is shifted to leave out the zone's centre, so states at a band's very edge aren't sampled; a negative barrier means that the Fermi level lies in the band, and its size is rough", "VASP supplied the band edges' small steps from the k-mesh to the true extrema, and the spin–orbit shift"], "caution": "Some of these results are doubtful; see the notes after them.", "electron_barrier_eV": 0.78, "hole_barrier_eV": 1.48, "hse06_band_gap_eV": 2.26, "interface_energy_J_per_m2": 1.23, "values_are": "means over the cells", "cells_without_a_result": 0, "barrier_standard_error_eV": 0.09, "barrier_standard_error_is": "from the difference between a cell's two interfaces", "chemical_potentials_against_the_elements_eV": {"Al": -0.75, "P": -0.75, "Ni": -0.26, "Ge": -0.26}, "cells": [{"contact_face": "(001)", "contact_strains_percent": [3.1, -4.8], "area_angstrom2": 89.8, "formula": "Al48Ge40Ni53P54", "electron_barrier_eV": 0.78, "hole_barrier_eV": 1.48, "interface_energy_J_per_m2": 1.17, "rough_electron_barriers_at_the_semiconductors_upper_and_lower_faces_from_the_field_in_its_middle_eV": [0.85, 0.72], "k_mesh": [6, 2, 1], "largest_force_eV_per_angstrom": 0.043, "relaxation_settled": true, "thickest_mixed_layer_angstrom": 0.0, "contact_atoms": 93, "contact_atoms_over_3.6_angstrom_from_the_semiconductors": 52, "structure_from_the_learned_potential": {"lattice_angstrom": [[3.869, 3.869, 0.0], [-11.608, 11.608, 0.0], [1.009, -4.916, 36.425]], "species": ["Ni", "Ni", "Ni", "Ni", "Ni", "Ge", "Ge", "Ge", "Ge", "Ge", "Ni", "Ge", "Ge", "Ge", "Ge", "Ge", "Ni", "Ni", "Ni", "Ni", "Ni", "Ni", "Ni", "Ni", "Ni", "Ni", "Ni", "P", "P", "P", "P", "P", "P", "Al", "Al", "Al", "Al", "Al", "Al", "P", "P", "P", "P", "P", "P", "Al", "Al", "Al", "Al", "Al", "Al", "P", "P", "P", "P", "P", "P", "Al", "Al", "Al", "Al", "Al", "Al", "P", "P", "P", "P", "P", "P", "Al", "Al", "Al", "Al", "Al", "Al", "P", "P", "P", "P", "P", "P", "Al", "Al", "Al", "Al", "Al", "Al", "P", "P", "P", "P", "P", "P", "Al", "Al", "Al", "Al", "Al", "Al", "P", "P", "P", "P", "P", "P", "Al", "Al", "Al", "Al", "Al", "Al", "P", "P", "P", "P", "P", "P", "Al", "Al", "Al", "Al", "Al", "Al", "P", "P", "P", "P", "P", "P", "Ni", "Ni", "Ni", "Ni", "Ni", "Ni", "Ni", "Ni", "Ni", "Ni", "Ge", "Ge", "Ge", "Ge", "Ge", "Ni", "Ge", "Ge", "Ge", "Ge", "Ge", "Ni", "Ni", "Ni", "Ni", "Ni", "Ni", "Ni", "Ni", "Ni", "Ni", "Ge", "Ge", "Ge", "Ge", "Ge", "Ge", "Ge", "Ge", "Ge", "Ge", "Ni", "Ni", "Ni", "Ni", "Ni", "Ni", "Ni", "Ni", "Ni", "Ni", "Ge", "Ge", "Ge", "Ge", "Ge", "Ge", "Ge", "Ge", "Ge", "Ge", "Ni", "Ni", "Ni", "Ni", "Ni"], "cartesian_positions_angstrom": [[-7.492, 15.085, -14.216], [-0.653, 8.216, -14.334], [-5.069, 12.697, -14.462], [1.705, 5.858, -14.14], [-2.885, 10.608, -14.423], [-5.1, 10.501, -13.612], [-2.904, 8.327, -13.633], [-7.315, 12.758, -13.621], [-0.642, 5.969, -13.432], [1.925, 3.646, -13.148], [0.128, 2.012, -13.018], [-3.448, 5.759, -12.909], [-7.656, 9.99, -12.978], [-5.553, 7.884, -12.776], [-9.781, 11.955, -12.671], [-1.734, 3.268, -12.248], [-7.771, 7.786, -11.867], [-1.84, 9.552, -11.908], [-0.068, 7.587, -11.657], [-5.925, 13.564, -11.873], [0.226, 3.9, -11.263], [-3.624, 7.588, -11.447], [-5.873, 9.825, -11.42], [-7.869, 11.7, -11.415], [3.7, 3.896, -11.518], [1.904, 2.128, -11.157], [-1.798, 5.449, -11.338], [-3.786, 9.688, -10.563], [-7.664, 13.634, -10.34], [-7.852, 9.614, -10.376], [-3.906, 5.643, -10.303], [0.063, 5.866, -10.23], [-0.098, 1.876, -10.326], [-2.004, 9.668, -8.962], [-5.749, 9.68, -8.99], [-5.808, 13.545, -8.868], [-9.679, 13.553, -8.827], [-1.925, 5.795, -8.857], [-1.933, 1.932, -8.831], [-5.795, 7.754, -7.6], [-5.799, 11.576, -7.559], [-1.971, 7.756, -7.547], [-9.655, 11.611, -7.508], [1.939, 3.869, -7.482], [-1.93, 3.874, -7.49], [-3.854, 11.609, -6.181], [-7.718, 11.603, -6.149], [-3.893, 3.872, -6.158], [-3.889, 7.738, -6.165], [0.014, 0.0, -6.135], [-0.001, 3.872, -6.127], [-7.738, 9.673, -4.788], [-7.738, 13.542, -4.788], [-3.869, 5.804, -4.788], [-3.869, 9.673, -4.788], [0.0, 1.935, -4.788], [0.0, 5.804, -4.788], [-1.935, 9.673, -3.42], [-5.804, 9.673, -3.42], [1.935, 5.804, -3.42], [-1.935, 5.804, -3.42], [-5.804, 13.542, -3.42], [-9.673, 13.542, -3.42], [-5.804, 7.738, -2.052], [-5.804, 11.608, -2.052], [-1.935, 3.869, -2.052], [-1.935, 7.738, -2.052], [-9.673, 11.608, -2.052], [1.935, 3.869, -2.052], [-3.869, 3.869, -0.684], [-3.869, 7.738, -0.684], [0.0, 0.0, -0.684], [0.0, 3.869, -0.684], [-7.738, 7.738, -0.684], [-7.738, 11.608, -0.684], [-3.869, 5.804, 0.684], [-3.869, 9.673, 0.684], [0.0, 1.935, 0.684], [0.0, 5.804, 0.684], [-7.738, 9.673, 0.684], [-7.738, 13.542, 0.684], [1.935, 5.804, 2.052], [-1.935, 5.804, 2.052], [-5.804, 13.542, 2.052], [1.935, 1.935, 2.052], [-5.804, 5.804, 2.052], [-5.804, 9.673, 2.052], [-1.935, 3.869, 3.42], [-1.935, 7.738, 3.42], [-9.673, 11.608, 3.42], [1.935, 3.869, 3.42], [-5.804, 7.738, 3.42], [-5.804, 11.608, 3.42], [0.0, 0.0, 4.788], [0.0, 3.869, 4.788], [-7.738, 7.738, 4.788], [-7.738, 11.608, 4.788], [-3.869, 3.869, 4.788], [-3.869, 7.738, 4.788], [0.001, 1.93, 6.162], [0.008, 5.8, 6.154], [-7.744, 9.674, 6.166], [-7.73, 13.542, 6.168], [-3.878, 5.806, 6.151], [-3.875, 9.679, 6.161], [-1.936, 5.817, 7.501], [-5.808, 5.817, 7.529], [1.936, 5.795, 7.532], [-9.672, 13.522, 7.524], [-5.808, 9.664, 7.534], [-9.667, 9.678, 7.55], [-1.953, 3.884, 8.862], [-1.942, 7.74, 8.878], [1.95, 3.835, 8.898], [-5.774, 7.744, 8.915], [-5.82, 11.604, 8.91], [-9.666, 11.618, 8.947], [-0.016, 3.905, 10.188], [-3.89, 3.923, 10.249], [-7.724, 11.663, 10.303], [-3.858, 11.547, 10.241], [-7.747, 15.41, 10.305], [-3.833, 7.72, 10.316], [0.095, 5.879, 11.583], [-0.16, 1.9, 11.644], [-7.858, 9.568, 11.677], [-3.815, 9.658, 11.648], [-3.909, 5.798, 11.712], [-7.704, 13.612, 11.885], [-5.774, 9.523, 12.662], [-0.272, 3.992, 12.656], [-7.625, 11.525, 12.733], [-1.889, 6.169, 12.539], [1.809, 2.105, 12.765], [-1.942, 9.356, 12.764], [1.8, 5.797, 13.026], [-3.785, 11.413, 13.142], [-9.636, 9.584, 13.185], [3.738, 3.949, 13.21], [-2.378, 4.166, 13.617], [-5.349, 7.547, 13.727], [-9.536, 11.803, 14.108], [-7.429, 9.698, 14.247], [-0.007, 2.32, 14.239], [-3.797, 5.893, 14.206], [-2.078, 7.662, 14.414], [0.216, 5.097, 14.77], [-4.644, 9.986, 14.826], [2.546, 2.858, 14.942], [-6.896, 12.252, 14.929], [-2.321, 9.912, 15.387], [-6.807, 14.476, 15.732], [0.167, 7.418, 15.434], [2.442, 5.115, 15.665], [-4.664, 12.227, 15.706], [-4.097, 7.897, 15.918], [-6.54, 10.347, 16.385], [-8.781, 12.556, 16.382], [0.605, 3.194, 16.365], [-1.83, 5.683, 15.92], [-4.162, 5.579, 16.657], [-6.44, 7.938, 16.858], [-8.811, 10.254, 17.146], [0.502, 0.903, 17.079], [-1.799, 3.318, 16.83], [-3.027, 9.103, 17.622], [-5.255, 11.49, 17.957], [-7.577, 13.747, 17.998], [1.731, 4.477, 17.918], [-0.63, 6.777, 17.628], [-2.944, 6.777, 18.284], [-5.351, 9.171, 18.517], [-7.575, 11.43, 18.726], [1.722, 2.126, 18.642], [-0.632, 4.482, 18.442], [-4.906, 4.894, 18.928], [-7.138, 7.089, 19.127], [-9.537, 9.513, 19.376], [-0.247, 0.209, 19.319], [-2.615, 2.59, 19.1], [-4.826, 7.198, 19.711], [-7.213, 9.426, 19.995], [-9.544, 11.828, 20.063], [-0.262, 2.581, 19.842], [-2.597, 4.898, 19.72], [-2.19, 7.516, 20.519], [-4.511, 9.855, 20.782], [-6.883, 12.207, 20.983], [2.438, 2.896, 20.93], [0.042, 5.243, 20.679], [-2.093, 9.782, 21.289], [-4.533, 12.171, 21.673], [-6.813, 14.531, 21.74], [2.337, 5.308, 21.392], [0.076, 7.583, 21.348]]}, "structure_relaxed_in_r2scan": {"lattice_angstrom": [[3.869, 3.869, 0.0], [-11.608, 11.608, 0.0], [1.015, -4.933, 36.366]], "species": ["Ni", "Ni", "Ni", "Ni", "Ni", "Ge", "Ge", "Ge", "Ge", "Ge", "Ni", "Ge", "Ge", "Ge", "Ge", "Ge", "Ni", "Ni", "Ni", "Ni", "Ni", "Ni", "Ni", "Ni", "Ni", "Ni", "Ni", "P", "P", "P", "P", "P", "P", "Al", "Al", "Al", "Al", "Al", "Al", "P", "P", "P", "P", "P", "P", "Al", "Al", "Al", "Al", "Al", "Al", "P", "P", "P", "P", "P", "P", "Al", "Al", "Al", "Al", "Al", "Al", "P", "P", "P", "P", "P", "P", "Al", "Al", "Al", "Al", "Al", "Al", "P", "P", "P", "P", "P", "P", "Al", "Al", "Al", "Al", "Al", "Al", "P", "P", "P", "P", "P", "P", "Al", "Al", "Al", "Al", "Al", "Al", "P", "P", "P", "P", "P", "P", "Al", "Al", "Al", "Al", "Al", "Al", "P", "P", "P", "P", "P", "P", "Al", "Al", "Al", "Al", "Al", "Al", "P", "P", "P", "P", "P", "P", "Ni", "Ni", "Ni", "Ni", "Ni", "Ni", "Ni", "Ni", "Ni", "Ni", "Ge", "Ge", "Ge", "Ge", "Ge", "Ni", "Ge", "Ge", "Ge", "Ge", "Ge", "Ni", "Ni", "Ni", "Ni", "Ni", "Ni", "Ni", "Ni", "Ni", "Ni", "Ge", "Ge", "Ge", "Ge", "Ge", "Ge", "Ge", "Ge", "Ge", "Ge", "Ni", "Ni", "Ni", "Ni", "Ni", "Ni", "Ni", "Ni", "Ni", "Ni", "Ge", "Ge", "Ge", "Ge", "Ge", "Ge", "Ge", "Ge", "Ge", "Ge", "Ni", "Ni", "Ni", "Ni", "Ni"], "cartesian_positions_angstrom": [[-7.482, 15.092, -14.194], [-0.663, 8.219, -14.297], [-5.104, 12.733, -14.412], [1.683, 5.873, -14.114], [-2.881, 10.594, -14.393], [-5.114, 10.524, -13.596], [-2.919, 8.307, -13.637], [-7.351, 12.754, -13.619], [-0.665, 5.973, -13.422], [1.922, 3.656, -13.139], [0.092, 1.995, -12.978], [-3.444, 5.78, -12.911], [-7.641, 10.01, -12.958], [-5.556, 7.895, -12.769], [-9.767, 11.981, -12.684], [-1.756, 3.277, -12.235], [-7.782, 7.798, -11.867], [-1.85, 9.555, -11.925], [-0.096, 7.606, -11.662], [-5.921, 13.569, -11.881], [0.209, 3.842, -11.233], [-3.647, 7.602, -11.432], [-5.854, 9.809, -11.392], [-7.893, 11.704, -11.385], [3.73, 3.879, -11.514], [1.918, 2.14, -11.164], [-1.827, 5.439, -11.313], [-3.767, 9.704, -10.554], [-7.657, 13.635, -10.32], [-7.826, 9.61, -10.366], [-3.917, 5.663, -10.305], [0.069, 5.85, -10.265], [-0.06, 1.836, -10.284], [-2.007, 9.66, -8.947], [-5.743, 9.673, -8.979], [-5.801, 13.544, -8.871], [-9.66, 13.547, -8.818], [-1.902, 5.803, -8.871], [-1.938, 1.921, -8.843], [-5.793, 7.746, -7.596], [-5.791, 11.578, -7.564], [-1.967, 7.75, -7.546], [-9.647, 11.599, -7.506], [1.942, 3.87, -7.482], [-1.93, 3.872, -7.507], [-3.853, 11.611, -6.185], [-7.71, 11.602, -6.157], [-3.886, 3.872, -6.169], [-3.887, 7.735, -6.17], [0.017, 0.001, -6.144], [-0.004, 3.87, -6.14], [-7.738, 9.673, -4.788], [-7.738, 13.542, -4.788], [-3.869, 5.804, -4.788], [-3.869, 9.673, -4.788], [0.0, 1.935, -4.788], [0.0, 5.804, -4.788], [-1.935, 9.673, -3.42], [-5.804, 9.673, -3.42], [1.935, 5.804, -3.42], [-1.935, 5.804, -3.42], [-5.804, 13.542, -3.42], [-9.673, 13.542, -3.42], [-5.804, 7.738, -2.052], [-5.804, 11.608, -2.052], [-1.935, 3.869, -2.052], [-1.935, 7.738, -2.052], [-9.673, 11.608, -2.052], [1.935, 3.869, -2.052], [-3.869, 3.869, -0.684], [-3.869, 7.738, -0.684], [0.0, 0.0, -0.684], [0.0, 3.869, -0.684], [-7.738, 7.738, -0.684], [-7.738, 11.608, -0.684], [-3.869, 5.804, 0.684], [-3.869, 9.673, 0.684], [0.0, 1.935, 0.684], [0.0, 5.804, 0.684], [-7.738, 9.673, 0.684], [-7.738, 13.542, 0.684], [1.935, 5.804, 2.052], [-1.935, 5.804, 2.052], [-5.804, 13.542, 2.052], [1.935, 1.935, 2.052], [-5.804, 5.804, 2.052], [-5.804, 9.673, 2.052], [-1.935, 3.869, 3.42], [-1.935, 7.738, 3.42], [-9.673, 11.608, 3.42], [1.935, 3.869, 3.42], [-5.804, 7.738, 3.42], [-5.804, 11.608, 3.42], [0.0, 0.0, 4.788], [0.0, 3.869, 4.788], [-7.738, 7.738, 4.788], [-7.738, 11.608, 4.788], [-3.869, 3.869, 4.788], [-3.869, 7.738, 4.788], [-0.001, 1.93, 6.162], [0.008, 5.802, 6.158], [-7.75, 9.676, 6.165], [-7.739, 13.543, 6.171], [-3.875, 5.806, 6.152], [-3.876, 9.68, 6.157], [-1.935, 5.822, 7.514], [-5.809, 5.812, 7.529], [1.937, 5.8, 7.542], [-9.68, 13.526, 7.538], [-5.812, 9.678, 7.528], [-9.675, 9.684, 7.555], [-1.953, 3.89, 8.874], [-1.953, 7.747, 8.892], [1.941, 3.844, 8.908], [-5.776, 7.75, 8.89], [-5.83, 11.611, 8.912], [-9.676, 11.616, 8.956], [-0.016, 3.935, 10.211], [-3.889, 3.925, 10.251], [-7.734, 11.669, 10.311], [-3.855, 11.563, 10.212], [-7.759, 15.406, 10.308], [-3.861, 7.746, 10.317], [0.051, 5.908, 11.63], [-0.147, 1.893, 11.651], [-7.847, 9.565, 11.687], [-3.82, 9.692, 11.627], [-3.97, 5.82, 11.7], [-7.698, 13.621, 11.89], [-5.767, 9.501, 12.654], [-0.267, 3.968, 12.636], [-7.627, 11.529, 12.718], [-1.966, 6.165, 12.539], [1.816, 2.089, 12.759], [-1.976, 9.394, 12.789], [1.794, 5.788, 13.05], [-3.808, 11.425, 13.192], [-9.624, 9.572, 13.201], [3.734, 3.942, 13.233], [-2.351, 4.165, 13.643], [-5.347, 7.56, 13.77], [-9.528, 11.799, 14.1], [-7.412, 9.717, 14.257], [0.006, 2.32, 14.245], [-3.831, 5.86, 14.181], [-2.078, 7.657, 14.433], [0.206, 5.067, 14.781], [-4.642, 9.948, 14.855], [2.522, 2.842, 14.952], [-6.88, 12.236, 14.93], [-2.303, 9.913, 15.41], [-6.82, 14.479, 15.716], [0.163, 7.397, 15.421], [2.44, 5.104, 15.639], [-4.638, 12.192, 15.678], [-4.048, 7.881, 15.953], [-6.518, 10.337, 16.395], [-8.754, 12.551, 16.386], [0.587, 3.212, 16.381], [-1.842, 5.667, 15.94], [-4.167, 5.549, 16.668], [-6.44, 7.93, 16.865], [-8.808, 10.231, 17.118], [0.5, 0.91, 17.054], [-1.814, 3.291, 16.839], [-2.977, 9.117, 17.639], [-5.252, 11.492, 17.946], [-7.562, 13.76, 17.983], [1.746, 4.483, 17.902], [-0.629, 6.794, 17.626], [-2.95, 6.777, 18.255], [-5.312, 9.146, 18.482], [-7.592, 11.449, 18.67], [1.733, 2.114, 18.61], [-0.631, 4.486, 18.412], [-4.879, 4.866, 18.957], [-7.153, 7.117, 19.133], [-9.533, 9.5, 19.373], [-0.238, 0.21, 19.302], [-2.621, 2.588, 19.094], [-4.819, 7.189, 19.689], [-7.189, 9.469, 19.951], [-9.522, 11.823, 20.027], [-0.246, 2.592, 19.81], [-2.579, 4.902, 19.696], [-2.213, 7.507, 20.508], [-4.514, 9.859, 20.752], [-6.901, 12.188, 20.952], [2.426, 2.88, 20.876], [0.056, 5.23, 20.661], [-2.094, 9.784, 21.246], [-4.54, 12.224, 21.601], [-6.807, 14.518, 21.695], [2.369, 5.282, 21.33], [0.07, 7.597, 21.3]]}}, {"contact_face": "(110)", "contact_strains_percent": [5.4, -3.4], "area_angstrom2": 74.9, "formula": "Al40Ge32Ni38P44", "electron_barrier_eV": 0.81, "hole_barrier_eV": 1.44, "interface_energy_J_per_m2": 1.25, "rough_electron_barriers_at_the_semiconductors_upper_and_lower_faces_from_the_field_in_its_middle_eV": [0.98, 0.65], "k_mesh": [4, 4, 1], "largest_force_eV_per_angstrom": 0.075, "relaxation_settled": true, "thickest_mixed_layer_angstrom": 1.5, "contact_atoms": 70, "contact_atoms_over_3.6_angstrom_from_the_semiconductors": 36, "structure_from_the_learned_potential": {"lattice_angstrom": [[3.869, 7.738, 0.0], [-7.738, 3.869, 0.0], [-2.547, -0.493, 35.208]], "species": ["Ni", "Ni", "Ni", "Ni", "Ge", "Ge", "Ge", "Ge", "Ni", "Ni", "Ni", "Ni", "P", "Ge", "Ge", "Ge", "Ni", "Ni", "Ni", "Ni", "Ni", "Ni", "Ge", "P", "P", "P", "P", "Al", "Al", "Al", "Al", "Al", "P", "P", "P", "P", "P", "Al", "Al", "Al", "Al", "Al", "P", "P", "P", "P", "P", "Al", "Al", "Al", "Al", "Al", "P", "P", "P", "P", "P", "Al", "Al", "Al", "Al", "Al", "P", "P", "P", "P", "P", "Al", "Al", "Al", "Al", "Al", "P", "P", "P", "P", "P", "Al", "Al", "Al", "Al", "Al", "P", "P", "P", "P", "P", "Al", "Al", "Al", "Al", "Al", "P", "P", "P", "P", "P", "Al", "Al", "Al", "Al", "Al", "P", "P", "P", "P", "Ni", "Ni", "Ni", "Ni", "Ge", "Ge", "Ge", "Ge", "Ni", "Ni", "Ni", "Ni", "Ge", "Ge", "Ge", "Ge", "Ni", "Ni", "Ni", "Ni", "Ge", "Ge", "Ge", "Ge", "Ni", "Ni", "Ni", "Ni", "Ge", "Ge", "Ge", "Ge", "Ni", "Ni", "Ni", "Ni", "Ge", "Ge", "Ge", "Ge", "Ni", "Ni", "Ni", "Ni", "Ge", "Ge", "Ge", "Ge"], "cartesian_positions_angstrom": [[-0.404, 8.085, -14.171], [-2.205, 4.271, -14.126], [-4.049, 10.286, -14.269], [-5.922, 6.366, -14.198], [-4.622, 4.403, -13.598], [1.324, 6.577, -13.575], [-4.34, 8.046, -13.577], [-2.657, 1.918, -13.552], [-0.381, 2.826, -13.007], [-0.972, 9.935, -12.648], [2.808, 8.089, -12.619], [-3.156, 6.007, -12.725], [1.466, 3.617, -12.229], [-1.822, 7.807, -12.186], [-2.986, 10.889, -11.951], [-1.476, 4.485, -11.764], [0.366, 7.838, -11.565], [1.902, 5.628, -11.512], [-3.749, 3.958, -11.344], [-5.54, 5.59, -11.498], [-4.007, 7.712, -11.266], [-2.037, 2.218, -11.257], [0.022, 1.507, -10.725], [-0.081, 5.996, -10.453], [-0.145, 9.71, -10.378], [-3.719, 5.819, -10.197], [-3.84, 9.557, -10.161], [-5.76, 5.758, -8.965], [1.868, 5.81, -8.941], [-1.982, 1.95, -8.914], [-1.821, 5.857, -8.815], [-1.925, 9.663, -8.801], [1.896, 3.851, -7.601], [1.909, 7.746, -7.566], [-5.805, 3.89, -7.515], [-1.898, 3.864, -7.531], [-1.919, 7.751, -7.445], [0.021, 7.744, -6.123], [-3.855, 3.875, -6.153], [-3.91, 7.735, -6.163], [-0.016, 0.002, -6.162], [0.018, 3.86, -6.149], [0.0, 9.673, -4.788], [-3.869, 5.804, -4.788], [-3.869, 9.673, -4.788], [0.0, 1.935, -4.788], [0.0, 5.804, -4.788], [1.935, 5.804, -3.42], [-1.935, 1.935, -3.42], [-1.935, 5.804, -3.42], [-1.935, 9.673, -3.42], [-5.804, 5.804, -3.42], [1.935, 7.738, -2.052], [-1.935, 3.869, -2.052], [-1.935, 7.738, -2.052], [-5.804, 3.869, -2.052], [1.935, 3.869, -2.052], [-3.869, 7.738, -0.684], [0.0, 0.0, -0.684], [0.0, 3.869, -0.684], [0.0, 7.738, -0.684], [-3.869, 3.869, -0.684], [-3.869, 9.673, 0.684], [0.0, 1.935, 0.684], [0.0, 5.804, 0.684], [-3.869, 1.935, 0.684], [-3.869, 5.804, 0.684], [-1.935, 5.804, 2.052], [-1.935, 9.673, 2.052], [-5.804, 5.804, 2.052], [1.935, 5.804, 2.052], [-1.935, 1.935, 2.052], [-1.935, 7.738, 3.42], [-5.804, 3.869, 3.42], [1.935, 3.869, 3.42], [1.935, 7.738, 3.42], [-1.935, 3.869, 3.42], [0.0, 3.869, 4.788], [0.0, 7.738, 4.788], [-3.869, 3.869, 4.788], [-3.869, 7.738, 4.788], [0.0, 0.0, 4.788], [0.035, 5.804, 6.135], [-3.894, 1.948, 6.175], [-3.872, 5.805, 6.173], [-3.874, 9.658, 6.178], [-0.005, 1.933, 6.143], [-1.888, 5.838, 7.48], [-1.934, 1.955, 7.51], [-5.83, 5.778, 7.533], [1.93, 5.75, 7.554], [-1.956, 9.702, 7.57], [1.965, 7.731, 8.836], [-1.874, 3.934, 8.85], [-1.876, 7.733, 8.905], [1.826, 3.794, 8.952], [-5.896, 3.894, 8.986], [-3.886, 7.632, 10.129], [-3.838, 3.906, 10.127], [0.105, 7.818, 10.26], [-0.135, 0.161, 10.422], [-0.1, 3.658, 10.455], [-3.148, 2.068, 11.475], [-4.068, 9.57, 11.527], [-3.838, 5.733, 11.713], [0.307, 5.878, 11.682], [-0.927, 1.838, 12.052], [-3.041, 7.691, 12.436], [-4.397, 3.624, 12.622], [2.013, 4.942, 12.711], [-1.669, 5.671, 12.906], [-6.905, 4.314, 13.059], [-1.088, 9.064, 13.075], [0.443, 3.275, 13.17], [-5.184, 5.935, 13.497], [-3.347, 9.755, 13.612], [-1.862, 3.471, 13.901], [0.131, 7.173, 13.9], [-1.856, 1.064, 14.17], [-3.726, 7.472, 14.627], [2.13, 6.15, 14.684], [-3.876, 4.319, 14.806], [1.731, 3.835, 15.141], [0.005, 9.668, 15.161], [-1.992, 5.792, 15.244], [-3.88, 11.479, 15.318], [-2.371, 9.702, 15.801], [-0.581, 3.956, 15.811], [-6.404, 5.529, 15.907], [-0.637, 7.54, 16.107], [-2.967, 7.564, 16.805], [-1.185, 1.784, 16.471], [-5.036, 3.722, 16.777], [0.772, 5.699, 16.622], [-3.149, 5.25, 17.31], [2.63, 7.222, 17.28], [-5.167, 8.166, 17.4], [-3.204, 2.355, 17.47], [-3.312, 9.715, 18.026], [-1.345, 3.854, 18.088], [-5.306, 5.858, 18.078], [0.57, 7.779, 18.207], [-1.87, 7.927, 18.861], [0.042, 2.017, 18.645], [-5.897, 3.697, 19.002], [-0.043, 5.619, 18.904], [-2.367, 5.696, 19.582], [3.317, 7.608, 19.542], [-0.46, 9.676, 19.499], [1.399, 3.816, 19.418], [-2.543, 3.451, 20.139], [-4.441, 9.174, 20.159], [-4.648, 6.063, 20.36], [1.262, 8.253, 20.486]]}, "structure_relaxed_in_r2scan": {"lattice_angstrom": [[3.869, 7.738, 0.0], [-7.738, 3.869, 0.0], [-2.525, -0.494, 35.247]], "species": ["Ni", "Ni", "Ni", "Ni", "Ge", "Ge", "Ge", "Ge", "Ni", "Ni", "Ni", "Ni", "P", "Ge", "Ge", "Ge", "Ni", "Ni", "Ni", "Ni", "Ni", "Ni", "Ge", "P", "P", "P", "P", "Al", "Al", "Al", "Al", "Al", "P", "P", "P", "P", "P", "Al", "Al", "Al", "Al", "Al", "P", "P", "P", "P", "P", "Al", "Al", "Al", "Al", "Al", "P", "P", "P", "P", "P", "Al", "Al", "Al", "Al", "Al", "P", "P", "P", "P", "P", "Al", "Al", "Al", "Al", "Al", "P", "P", "P", "P", "P", "Al", "Al", "Al", "Al", "Al", "P", "P", "P", "P", "P", "Al", "Al", "Al", "Al", "Al", "P", "P", "P", "P", "P", "Al", "Al", "Al", "Al", "Al", "P", "P", "P", "P", "Ni", "Ni", "Ni", "Ni", "Ge", "Ge", "Ge", "Ge", "Ni", "Ni", "Ni", "Ni", "Ge", "Ge", "Ge", "Ge", "Ni", "Ni", "Ni", "Ni", "Ge", "Ge", "Ge", "Ge", "Ni", "Ni", "Ni", "Ni", "Ge", "Ge", "Ge", "Ge", "Ni", "Ni", "Ni", "Ni", "Ge", "Ge", "Ge", "Ge", "Ni", "Ni", "Ni", "Ni", "Ge", "Ge", "Ge", "Ge"], "cartesian_positions_angstrom": [[-0.427, 8.074, -14.204], [-2.174, 4.296, -14.147], [-4.051, 10.262, -14.287], [-5.941, 6.362, -14.22], [-4.614, 4.359, -13.593], [1.337, 6.604, -13.602], [-4.34, 8.022, -13.606], [-2.643, 1.886, -13.572], [-0.391, 2.806, -13.029], [-0.935, 9.937, -12.638], [2.841, 8.078, -12.626], [-3.197, 6.012, -12.727], [1.446, 3.622, -12.256], [-1.839, 7.819, -12.186], [-3.004, 10.81, -11.997], [-1.497, 4.466, -11.779], [0.346, 7.834, -11.577], [1.864, 5.626, -11.496], [-3.766, 3.965, -11.266], [-5.529, 5.635, -11.502], [-4.029, 7.727, -11.274], [-2.028, 2.222, -11.275], [0.026, 1.468, -10.729], [-0.101, 5.992, -10.459], [-0.103, 9.684, -10.34], [-3.732, 5.845, -10.168], [-3.821, 9.547, -10.152], [-5.775, 5.755, -8.973], [1.865, 5.809, -8.944], [-1.961, 1.952, -8.916], [-1.824, 5.868, -8.805], [-1.898, 9.668, -8.79], [1.892, 3.849, -7.603], [1.918, 7.741, -7.565], [-5.803, 3.894, -7.513], [-1.9, 3.872, -7.533], [-1.916, 7.756, -7.436], [0.029, 7.743, -6.128], [-3.853, 3.877, -6.162], [-3.915, 7.736, -6.17], [-0.015, -0.002, -6.167], [0.012, 3.864, -6.155], [0.0, 9.673, -4.788], [-3.869, 5.804, -4.788], [-3.869, 9.673, -4.788], [0.0, 1.935, -4.788], [0.0, 5.804, -4.788], [1.935, 5.804, -3.42], [-1.935, 1.935, -3.42], [-1.935, 5.804, -3.42], [-1.935, 9.673, -3.42], [-5.804, 5.804, -3.42], [1.935, 7.738, -2.052], [-1.935, 3.869, -2.052], [-1.935, 7.738, -2.052], [-5.804, 3.869, -2.052], [1.935, 3.869, -2.052], [-3.869, 7.738, -0.684], [0.0, 0.0, -0.684], [0.0, 3.869, -0.684], [0.0, 7.738, -0.684], [-3.869, 3.869, -0.684], [-3.869, 9.673, 0.684], [0.0, 1.935, 0.684], [0.0, 5.804, 0.684], [-3.869, 1.935, 0.684], [-3.869, 5.804, 0.684], [-1.935, 5.804, 2.052], [-1.935, 9.673, 2.052], [-5.804, 5.804, 2.052], [1.935, 5.804, 2.052], [-1.935, 1.935, 2.052], [-1.935, 7.738, 3.42], [-5.804, 3.869, 3.42], [1.935, 3.869, 3.42], [1.935, 7.738, 3.42], [-1.935, 3.869, 3.42], [0.0, 3.869, 4.788], [0.0, 7.738, 4.788], [-3.869, 3.869, 4.788], [-3.869, 7.738, 4.788], [0.0, 0.0, 4.788], [0.036, 5.8, 6.133], [-3.894, 1.948, 6.168], [-3.875, 5.805, 6.167], [-3.872, 9.658, 6.169], [-0.002, 1.934, 6.142], [-1.891, 5.827, 7.475], [-1.94, 1.95, 7.508], [-5.825, 5.774, 7.538], [1.935, 5.739, 7.554], [-1.957, 9.706, 7.565], [1.971, 7.722, 8.816], [-1.891, 3.922, 8.847], [-1.87, 7.731, 8.88], [1.835, 3.789, 8.959], [-5.91, 3.89, 8.984], [-3.861, 7.624, 10.113], [-3.858, 3.871, 10.125], [0.107, 7.793, 10.234], [-0.155, 0.181, 10.427], [-0.122, 3.632, 10.442], [-3.188, 2.015, 11.453], [-4.074, 9.595, 11.528], [-3.809, 5.7, 11.736], [0.294, 5.844, 11.631], [-0.963, 1.854, 12.043], [-3.169, 7.695, 12.406], [-4.343, 3.599, 12.61], [1.99, 5.031, 12.739], [-1.665, 5.733, 12.933], [-6.944, 4.308, 13.077], [-1.125, 9.043, 13.093], [0.447, 3.3, 13.126], [-5.226, 5.923, 13.479], [-3.374, 9.755, 13.628], [-1.872, 3.494, 13.887], [0.157, 7.174, 13.876], [-1.829, 1.066, 14.154], [-3.731, 7.414, 14.626], [2.129, 6.163, 14.74], [-3.884, 4.36, 14.807], [1.718, 3.838, 15.125], [0.039, 9.689, 15.151], [-1.93, 5.787, 15.282], [-3.878, 11.486, 15.35], [-2.342, 9.702, 15.781], [-0.572, 3.908, 15.799], [-6.398, 5.539, 15.901], [-0.603, 7.55, 16.108], [-2.951, 7.585, 16.794], [-1.195, 1.766, 16.512], [-5.058, 3.73, 16.785], [0.748, 5.655, 16.678], [-3.141, 5.249, 17.31], [2.638, 7.177, 17.289], [-5.144, 8.162, 17.393], [-3.215, 2.386, 17.475], [-3.27, 9.731, 18.047], [-1.323, 3.88, 18.08], [-5.297, 5.865, 18.094], [0.606, 7.798, 18.194], [-1.86, 7.896, 18.861], [0.045, 2.023, 18.651], [-5.886, 3.725, 19.032], [-0.067, 5.664, 18.951], [-2.393, 5.675, 19.617], [3.308, 7.619, 19.556], [-0.482, 9.662, 19.497], [1.402, 3.831, 19.421], [-2.531, 3.404, 20.119], [-4.42, 9.175, 20.159], [-4.664, 6.082, 20.37], [1.252, 8.246, 20.509]]}}, {"contact_face": "(001)", "contact_strains_percent": [0.3, -2.2], "area_angstrom2": 89.8, "formula": "Al52Ge50Ni61P54", "electron_barrier_eV": 0.76, "hole_barrier_eV": 1.5, "interface_energy_J_per_m2": 1.44, "rough_electron_barriers_at_the_semiconductors_upper_and_lower_faces_from_the_field_in_its_middle_eV": [1.07, 0.44], "k_mesh": [4, 4, 1], "largest_force_eV_per_angstrom": 0.055, "relaxation_settled": true, "thickest_mixed_layer_angstrom": 0.6, "contact_atoms": 111, "contact_atoms_over_3.6_angstrom_from_the_semiconductors": 69, "structure_from_the_learned_potential": {"lattice_angstrom": [[3.869, 7.738, 0.0], [-7.738, 7.738, 0.0], [0.065, 3.613, 39.776]], "species": ["Ni", "Ni", "Ni", "Ni", "Ni", "Ge", "Ge", "Ge", "Ge", "Ge", "Ni", "Ge", "Ge", "Ge", "Ge", "Ge", "Ni", "Ni", "Al", "Ni", "Ni", "Ni", "Ni", "Ni", "Al", "Al", "Ni", "Ni", "Al", "P", "P", "P", "P", "P", "P", "Al", "Al", "Al", "Al", "Al", "Al", "P", "P", "P", "P", "P", "P", "Al", "Al", "Al", "Al", "Al", "Al", "P", "P", "P", "P", "P", "P", "Al", "Al", "Al", "Al", "Al", "Al", "P", "P", "P", "P", "P", "P", "Al", "Al", "Al", "Al", "Al", "Al", "P", "P", "P", "P", "P", "P", "Al", "Al", "Al", "Al", "Al", "Al", "P", "P", "P", "P", "P", "P", "Al", "Al", "Al", "Al", "Al", "Al", "P", "P", "P", "P", "P", "P", "Al", "Al", "Al", "Al", "Al", "Al", "P", "P", "P", "P", "P", "P", "Al", "Al", "Al", "Al", "Al", "Al", "P", "P", "P", "P", "P", "P", "Ni", "Ni", "Ni", "Ni", "Ni", "Ni", "Ni", "Ni", "Ni", "Ni", "Ni", "Ge", "Ge", "Ge", "Ge", "Ge", "Ge", "Ge", "Ge", "Ge", "Ge", "Ni", "Ni", "Ni", "Ni", "Ni", "Ni", "Ni", "Ni", "Ni", "Ni", "Ge", "Ge", "Ge", "Ge", "Ge", "Ge", "Ge", "Ge", "Ge", "Ge", "Ni", "Ni", "Ni", "Ni", "Ni", "Ni", "Ni", "Ni", "Ni", "Ni", "Ge", "Ge", "Ge", "Ge", "Ge", "Ge", "Ge", "Ge", "Ge", "Ge", "Ni", "Ni", "Ni", "Ni", "Ni", "Ni", "Ni", "Ni", "Ni", "Ni", "Ge", "Ge", "Ge", "Ge", "Ge", "Ge", "Ge", "Ge", "Ge", "Ge", "Ni", "Ni", "Ni", "Ni", "Ni"], "cartesian_positions_angstrom": [[0.249, 8.75, -14.83], [-0.565, 2.674, -14.837], [-5.024, 12.096, -14.866], [-2.767, 7.321, -14.756], [-5.786, 5.929, -14.664], [-3.605, 5.119, -14.119], [-6.037, 10.084, -13.987], [-2.922, 11.514, -14.034], [-0.579, 6.669, -13.867], [2.439, 8.488, -13.8], [0.484, 4.588, -13.718], [-0.467, 10.292, -13.356], [-3.504, 8.917, -13.232], [-6.431, 7.528, -12.985], [2.374, 5.686, -12.889], [-1.485, 3.82, -12.823], [-4.26, 6.632, -12.457], [-1.26, 8.252, -12.386], [-2.049, 12.788, -11.877], [-5.361, 9.327, -11.782], [-2.172, 10.424, -11.806], [3.166, 7.566, -11.709], [-3.586, 4.008, -11.725], [-4.247, 11.72, -11.582], [1.003, 3.758, -11.506], [0.711, 7.435, -11.388], [-1.818, 5.988, -11.358], [1.836, 9.674, -11.31], [-3.112, 7.984, -10.864], [-0.279, 9.7, -10.655], [0.109, 1.697, -10.577], [-3.907, 13.602, -10.352], [-3.906, 5.734, -10.317], [-3.922, 10.047, -10.106], [0.08, 5.535, -10.128], [-1.802, 1.921, -8.989], [-5.855, 5.847, -8.906], [-5.915, 9.647, -8.872], [-1.906, 5.765, -8.869], [-1.881, 9.765, -8.868], [2.014, 5.772, -8.814], [-1.914, 7.756, -7.567], [1.957, 7.772, -7.553], [-1.964, 3.814, -7.555], [-5.791, 7.737, -7.517], [-1.926, 11.669, -7.505], [-5.839, 11.576, -7.479], [0.004, 0.006, -6.142], [-0.033, 3.868, -6.141], [0.017, 7.746, -6.162], [0.002, 11.604, -6.139], [-3.844, 7.745, -6.152], [-3.882, 11.594, -6.142], [0.0, 1.935, -4.788], [0.0, 5.804, -4.788], [0.0, 9.673, -4.788], [-3.869, 5.804, -4.788], [-3.869, 9.673, -4.788], [-3.869, 13.542, -4.788], [-5.804, 5.804, -3.42], [-5.804, 9.673, -3.42], [1.935, 5.804, -3.42], [1.935, 9.673, -3.42], [-1.935, 5.804, -3.42], [-1.935, 9.673, -3.42], [-5.804, 7.738, -2.052], [1.935, 3.869, -2.052], [1.935, 7.738, -2.052], [-1.935, 3.869, -2.052], [-1.935, 7.738, -2.052], [-1.935, 11.608, -2.052], [0.0, 11.608, -0.684], [-3.869, 7.738, -0.684], [-3.869, 11.608, -0.684], [0.0, 0.0, -0.684], [0.0, 3.869, -0.684], [0.0, 7.738, -0.684], [-3.869, 5.804, 0.684], [-3.869, 9.673, 0.684], [-3.869, 13.542, 0.684], [0.0, 1.935, 0.684], [0.0, 5.804, 0.684], [0.0, 9.673, 0.684], [1.935, 9.673, 2.052], [-1.935, 5.804, 2.052], [-1.935, 9.673, 2.052], [-1.935, 13.542, 2.052], [-5.804, 9.673, 2.052], [1.935, 5.804, 2.052], [-1.935, 3.869, 3.42], [-1.935, 7.738, 3.42], [-1.935, 11.608, 3.42], [-5.804, 7.738, 3.42], [1.935, 3.869, 3.42], [1.935, 7.738, 3.42], [0.0, 0.0, 4.788], [0.0, 3.869, 4.788], [0.0, 7.738, 4.788], [-3.869, 3.869, 4.788], [-3.869, 7.738, 4.788], [-3.869, 11.608, 4.788], [0.024, 1.933, 6.178], [-0.0, 5.802, 6.155], [0.015, 9.672, 6.158], [-3.91, 5.804, 6.151], [-3.89, 9.676, 6.166], [-3.848, 13.542, 6.153], [-1.967, 5.782, 7.48], [-1.937, 9.743, 7.498], [1.956, 5.778, 7.503], [1.952, 9.631, 7.532], [-5.813, 5.832, 7.582], [-5.795, 9.658, 7.597], [-1.946, 7.764, 8.778], [-2.002, 3.844, 8.858], [2.052, 7.674, 8.895], [-1.985, 11.632, 8.93], [-5.778, 11.632, 8.936], [-5.822, 7.744, 9.021], [0.033, 7.627, 10.053], [-0.049, 3.833, 10.156], [-3.786, 7.827, 10.264], [-3.906, 4.005, 10.352], [-3.888, 11.92, 10.423], [-3.885, 15.291, 10.518], [-0.148, 9.54, 11.381], [-2.774, 5.91, 11.558], [-0.498, 5.88, 11.623], [-3.934, 9.837, 11.749], [-0.138, 1.987, 11.725], [-1.638, 13.147, 11.86], [-3.715, 13.53, 12.199], [-1.962, 8.878, 12.556], [0.359, 4.07, 12.555], [-4.328, 7.154, 12.615], [-2.272, 2.385, 12.64], [0.323, 7.673, 12.682], [-5.904, 9.361, 12.926], [-2.386, 11.336, 12.861], [2.982, 8.021, 12.976], [-3.713, 4.709, 13.174], [-4.888, 11.55, 13.138], [1.856, 5.932, 13.365], [-6.542, 7.279, 13.782], [-0.501, 10.277, 13.862], [-1.496, 4.185, 13.918], [-3.677, 8.846, 14.074], [-1.104, 7.597, 14.634], [1.12, 3.136, 14.687], [-3.35, 12.405, 14.71], [2.038, 9.275, 14.81], [-4.177, 6.242, 14.907], [1.173, 7.152, 15.349], [0.408, 1.004, 15.504], [-1.17, 11.828, 15.518], [-4.408, 10.333, 15.587], [-2.016, 5.619, 15.615], [-6.26, 6.393, 16.057], [-0.82, 3.305, 16.128], [-3.062, 7.973, 16.224], [2.299, 4.875, 15.921], [-0.111, 9.411, 16.052], [3.129, 6.992, 16.732], [-3.067, 3.84, 16.824], [-5.37, 8.54, 16.832], [0.105, 5.452, 16.713], [-2.301, 10.152, 16.799], [-1.649, 12.709, 17.778], [-0.078, 1.855, 17.783], [-2.423, 6.453, 17.853], [-4.775, 11.253, 17.765], [0.672, 8.022, 17.72], [-3.849, 13.353, 18.481], [-2.328, 2.428, 18.487], [-4.658, 7.114, 18.512], [0.733, 4.018, 18.477], [-1.582, 8.637, 18.443], [2.683, 7.876, 19.015], [-3.533, 4.75, 19.096], [-5.788, 9.475, 19.072], [-0.364, 6.322, 19.03], [-2.742, 11.0, 19.061], [-6.679, 7.334, 19.781], [-1.275, 4.177, 19.743], [-3.57, 8.834, 19.767], [1.852, 5.731, 19.746], [-0.504, 10.325, 19.731], [-3.423, 12.457, 20.75], [1.986, 9.306, 20.741], [-4.235, 6.202, 20.768], [1.227, 3.176, 20.751], [-1.151, 7.721, 20.721], [-1.203, 11.768, 21.427], [0.362, 1.042, 21.468], [-2.008, 5.565, 21.455], [-4.263, 10.297, 21.451], [1.098, 7.16, 21.44], [-6.231, 6.427, 22.051], [-0.802, 3.305, 22.011], [-3.157, 7.909, 22.03], [2.301, 4.893, 22.026], [-0.071, 9.456, 21.968], [3.138, 7.061, 22.69], [-3.036, 3.786, 22.761], [-5.378, 8.632, 22.734], [0.037, 5.425, 22.741], [-2.263, 10.046, 22.757], [-1.682, 12.632, 23.665], [-0.03, 1.987, 23.784], [-2.474, 6.432, 23.703], [-4.733, 11.21, 23.729], [0.681, 8.065, 23.654], [-3.895, 13.366, 24.378], [-2.285, 2.445, 24.586], [-4.727, 7.086, 24.293], [0.802, 4.1, 24.523], [-1.547, 8.593, 24.441]]}, "structure_relaxed_in_r2scan": {"lattice_angstrom": [[3.869, 7.738, 0.0], [-7.738, 7.738, 0.0], [0.051, 3.61, 39.792]], "species": ["Ni", "Ni", "Ni", "Ni", "Ni", "Ge", "Ge", "Ge", "Ge", "Ge", "Ni", "Ge", "Ge", "Ge", "Ge", "Ge", "Ni", "Ni", "Al", "Ni", "Ni", "Ni", "Ni", "Ni", "Al", "Al", "Ni", "Ni", "Al", "P", "P", "P", "P", "P", "P", "Al", "Al", "Al", "Al", "Al", "Al", "P", "P", "P", "P", "P", "P", "Al", "Al", "Al", "Al", "Al", "Al", "P", "P", "P", "P", "P", "P", "Al", "Al", "Al", "Al", "Al", "Al", "P", "P", "P", "P", "P", "P", "Al", "Al", "Al", "Al", "Al", "Al", "P", "P", "P", "P", "P", "P", "Al", "Al", "Al", "Al", "Al", "Al", "P", "P", "P", "P", "P", "P", "Al", "Al", "Al", "Al", "Al", "Al", "P", "P", "P", "P", "P", "P", "Al", "Al", "Al", "Al", "Al", "Al", "P", "P", "P", "P", "P", "P", "Al", "Al", "Al", "Al", "Al", "Al", "P", "P", "P", "P", "P", "P", "Ni", "Ni", "Ni", "Ni", "Ni", "Ni", "Ni", "Ni", "Ni", "Ni", "Ni", "Ge", "Ge", "Ge", "Ge", "Ge", "Ge", "Ge", "Ge", "Ge", "Ge", "Ni", "Ni", "Ni", "Ni", "Ni", "Ni", "Ni", "Ni", "Ni", "Ni", "Ge", "Ge", "Ge", "Ge", "Ge", "Ge", "Ge", "Ge", "Ge", "Ge", "Ni", "Ni", "Ni", "Ni", "Ni", "Ni", "Ni", "Ni", "Ni", "Ni", "Ge", "Ge", "Ge", "Ge", "Ge", "Ge", "Ge", "Ge", "Ge", "Ge", "Ni", "Ni", "Ni", "Ni", "Ni", "Ni", "Ni", "Ni", "Ni", "Ni", "Ge", "Ge", "Ge", "Ge", "Ge", "Ge", "Ge", "Ge", "Ge", "Ge", "Ni", "Ni", "Ni", "Ni", "Ni"], "cartesian_positions_angstrom": [[0.251, 8.747, -14.85], [-0.554, 2.688, -14.844], [-5.054, 12.119, -14.92], [-2.78, 7.306, -14.762], [-5.727, 5.953, -14.675], [-3.58, 5.086, -14.074], [-6.01, 10.124, -13.986], [-2.937, 11.582, -14.078], [-0.576, 6.658, -13.911], [2.457, 8.487, -13.83], [0.481, 4.591, -13.722], [-0.52, 10.285, -13.399], [-3.484, 8.939, -13.258], [-6.425, 7.577, -13.025], [2.383, 5.665, -12.908], [-1.468, 3.765, -12.828], [-4.268, 6.67, -12.475], [-1.264, 8.229, -12.405], [-2.061, 12.811, -11.914], [-5.333, 9.352, -11.806], [-2.195, 10.444, -11.847], [3.197, 7.55, -11.757], [-3.602, 3.952, -11.741], [-4.268, 11.741, -11.529], [0.987, 3.793, -11.493], [0.743, 7.407, -11.432], [-1.922, 5.959, -11.288], [1.85, 9.647, -11.277], [-3.122, 7.98, -10.88], [-0.274, 9.676, -10.689], [0.107, 1.726, -10.572], [-3.932, 13.611, -10.345], [-3.939, 5.694, -10.362], [-3.9, 10.033, -10.102], [0.069, 5.554, -10.111], [-1.8, 1.925, -8.97], [-5.862, 5.839, -8.918], [-5.917, 9.648, -8.886], [-1.916, 5.777, -8.864], [-1.865, 9.742, -8.878], [1.99, 5.765, -8.8], [-1.913, 7.754, -7.547], [1.96, 7.766, -7.541], [-1.966, 3.826, -7.548], [-5.792, 7.736, -7.525], [-1.921, 11.656, -7.523], [-5.832, 11.562, -7.476], [0.007, 0.005, -6.149], [-0.032, 3.87, -6.147], [0.02, 7.742, -6.16], [-0.001, 11.606, -6.145], [-3.848, 7.744, -6.158], [-3.873, 11.592, -6.152], [0.0, 1.935, -4.788], [0.0, 5.804, -4.788], [0.0, 9.673, -4.788], [-3.869, 5.804, -4.788], [-3.869, 9.673, -4.788], [-3.869, 13.542, -4.788], [-5.804, 5.804, -3.42], [-5.804, 9.673, -3.42], [1.935, 5.804, -3.42], [1.935, 9.673, -3.42], [-1.935, 5.804, -3.42], [-1.935, 9.673, -3.42], [-5.804, 7.738, -2.052], [1.935, 3.869, -2.052], [1.935, 7.738, -2.052], [-1.935, 3.869, -2.052], [-1.935, 7.738, -2.052], [-1.935, 11.608, -2.052], [0.0, 11.608, -0.684], [-3.869, 7.738, -0.684], [-3.869, 11.608, -0.684], [0.0, 0.0, -0.684], [0.0, 3.869, -0.684], [0.0, 7.738, -0.684], [-3.869, 5.804, 0.684], [-3.869, 9.673, 0.684], [-3.869, 13.542, 0.684], [0.0, 1.935, 0.684], [0.0, 5.804, 0.684], [0.0, 9.673, 0.684], [1.935, 9.673, 2.052], [-1.935, 5.804, 2.052], [-1.935, 9.673, 2.052], [-1.935, 13.542, 2.052], [-5.804, 9.673, 2.052], [1.935, 5.804, 2.052], [-1.935, 3.869, 3.42], [-1.935, 7.738, 3.42], [-1.935, 11.608, 3.42], [-5.804, 7.738, 3.42], [1.935, 3.869, 3.42], [1.935, 7.738, 3.42], [0.0, 0.0, 4.788], [0.0, 3.869, 4.788], [0.0, 7.738, 4.788], [-3.869, 3.869, 4.788], [-3.869, 7.738, 4.788], [-3.869, 11.608, 4.788], [0.023, 1.933, 6.172], [0.001, 5.8, 6.153], [0.013, 9.672, 6.155], [-3.906, 5.801, 6.15], [-3.891, 9.672, 6.158], [-3.85, 13.54, 6.148], [-1.962, 5.772, 7.487], [-1.942, 9.73, 7.499], [1.955, 5.772, 7.503], [1.952, 9.629, 7.534], [-5.816, 5.818, 7.579], [-5.795, 9.652, 7.593], [-1.949, 7.753, 8.779], [-2.003, 3.838, 8.865], [2.051, 7.669, 8.895], [-1.99, 11.617, 8.932], [-5.768, 11.624, 8.934], [-5.831, 7.732, 9.008], [0.03, 7.624, 10.05], [-0.039, 3.839, 10.152], [-3.804, 7.782, 10.247], [-3.913, 4.009, 10.344], [-3.895, 11.892, 10.441], [-3.885, 15.257, 10.518], [-0.12, 9.537, 11.378], [-2.769, 5.886, 11.553], [-0.484, 5.871, 11.631], [-3.927, 9.776, 11.744], [-0.126, 1.976, 11.72], [-1.618, 13.186, 11.833], [-3.712, 13.509, 12.206], [-1.932, 8.887, 12.58], [0.357, 4.047, 12.547], [-4.328, 7.183, 12.603], [-2.26, 2.42, 12.645], [0.337, 7.664, 12.69], [-5.9, 9.343, 12.967], [-2.347, 11.363, 12.856], [2.967, 8.027, 12.954], [-3.71, 4.738, 13.211], [-4.865, 11.515, 13.111], [1.877, 5.913, 13.344], [-6.561, 7.265, 13.775], [-0.479, 10.286, 13.865], [-1.473, 4.203, 13.934], [-3.65, 8.849, 14.084], [-1.111, 7.592, 14.61], [1.135, 3.152, 14.678], [-3.348, 12.42, 14.686], [2.017, 9.293, 14.797], [-4.175, 6.277, 14.918], [1.175, 7.154, 15.34], [0.396, 1.005, 15.49], [-1.161, 11.843, 15.519], [-4.398, 10.34, 15.589], [-2.016, 5.622, 15.619], [-6.261, 6.388, 16.084], [-0.804, 3.309, 16.149], [-3.057, 7.978, 16.245], [2.313, 4.892, 15.921], [-0.132, 9.401, 16.063], [3.128, 7.024, 16.715], [-3.063, 3.85, 16.819], [-5.383, 8.567, 16.833], [0.111, 5.47, 16.702], [-2.311, 10.18, 16.806], [-1.638, 12.7, 17.785], [-0.074, 1.854, 17.792], [-2.416, 6.43, 17.851], [-4.78, 11.256, 17.76], [0.678, 8.026, 17.712], [-3.848, 13.379, 18.456], [-2.333, 2.445, 18.489], [-4.656, 7.132, 18.492], [0.728, 4.039, 18.47], [-1.597, 8.636, 18.421], [2.669, 7.894, 19.022], [-3.546, 4.753, 19.122], [-5.801, 9.5, 19.109], [-0.36, 6.34, 19.03], [-2.753, 11.014, 19.083], [-6.671, 7.332, 19.775], [-1.267, 4.177, 19.741], [-3.569, 8.822, 19.762], [1.866, 5.731, 19.733], [-0.51, 10.304, 19.722], [-3.429, 12.484, 20.74], [1.98, 9.322, 20.75], [-4.262, 6.22, 20.763], [1.211, 3.221, 20.757], [-1.17, 7.728, 20.715], [-1.209, 11.762, 21.405], [0.384, 1.06, 21.449], [-2.031, 5.551, 21.446], [-4.266, 10.293, 21.414], [1.081, 7.155, 21.402], [-6.25, 6.43, 22.064], [-0.8, 3.317, 22.019], [-3.172, 7.896, 22.043], [2.322, 4.908, 22.028], [-0.088, 9.444, 21.961], [3.113, 7.111, 22.671], [-3.057, 3.781, 22.751], [-5.383, 8.659, 22.737], [0.028, 5.453, 22.733], [-2.275, 10.052, 22.743], [-1.691, 12.616, 23.655], [-0.017, 2.008, 23.792], [-2.47, 6.416, 23.699], [-4.714, 11.212, 23.706], [0.669, 8.072, 23.647], [-3.897, 13.4, 24.358], [-2.286, 2.472, 24.57], [-4.724, 7.091, 24.262], [0.83, 4.133, 24.504], [-1.578, 8.585, 24.424]]}}, {"contact_face": "(001)", "contact_strains_percent": [5.8, 3.1], "area_angstrom2": 59.9, "formula": "Al33Ge30Ni38P36", "electron_barrier_eV": 0.76, "hole_barrier_eV": 1.5, "interface_energy_J_per_m2": 1.07, "k_mesh": [6, 2, 1], "largest_force_eV_per_angstrom": 0.117, "relaxation_settled": true, "thickest_mixed_layer_angstrom": 0.0, "contact_atoms": 68, "contact_atoms_over_3.6_angstrom_from_the_semiconductors": 42, "structure_from_the_learned_potential": {"lattice_angstrom": [[3.869, 3.869, 0.0], [-7.738, 7.738, 0.0], [1.966, 1.765, 38.5]], "species": ["Ni", "Ni", "Ni", "Ge", "Ge", "Ge", "Ni", "Ge", "Ge", "Ge", "Ni", "Ni", "Ni", "Ni", "Ni", "Al", "P", "P", "P", "P", "Al", "Al", "Al", "Al", "P", "P", "P", "P", "Al", "Al", "Al", "Al", "P", "P", "P", "P", "Al", "Al", "Al", "Al", "P", "P", "P", "P", "Al", "Al", "Al", "Al", "P", "P", "P", "P", "Al", "Al", "Al", "Al", "P", "P", "P", "P", "Al", "Al", "Al", "Al", "P", "P", "P", "P", "Al", "Al", "Al", "Al", "P", "P", "P", "P", "Al", "Al", "Al", "Al", "P", "P", "P", "P", "Ni", "Ni", "Ni", "Ni", "Ni", "Ni", "Ge", "Ni", "Ge", "Ge", "Ni", "Ge", "Ge", "Ge", "Ni", "Ni", "Ni", "Ni", "Ni", "Ni", "Ge", "Ge", "Ge", "Ge", "Ge", "Ge", "Ni", "Ni", "Ni", "Ni", "Ni", "Ni", "Ge", "Ge", "Ge", "Ge", "Ge", "Ge", "Ni", "Ni", "Ni", "Ni", "Ni", "Ni", "Ge", "Ge", "Ge", "Ge", "Ge", "Ge", "Ni", "Ni", "Ni"], "cartesian_positions_angstrom": [[-1.472, 5.595, -14.135], [1.14, 3.045, -14.176], [-4.008, 8.17, -13.996], [-1.654, 7.945, -13.441], [0.942, 5.336, -13.517], [-4.311, 10.575, -13.484], [-3.883, 5.899, -12.762], [-0.178, 1.796, -12.81], [-5.628, 7.426, -12.459], [-2.159, 4.22, -12.412], [-5.721, 9.708, -11.715], [0.08, 3.946, -11.7], [-0.384, 7.654, -11.408], [-7.593, 7.784, -11.34], [-1.988, 2.148, -11.35], [-2.923, 7.691, -11.234], [-3.877, 5.7, -10.32], [-0.083, 5.729, -10.348], [-3.853, 9.695, -10.301], [0.048, 2.09, -10.265], [-5.797, 5.85, -8.908], [-1.938, 5.757, -8.899], [-5.758, 9.662, -8.887], [1.876, 5.819, -8.879], [-1.937, 7.737, -7.565], [1.951, 3.875, -7.541], [-5.803, 7.745, -7.513], [-1.946, 3.858, -7.499], [-0.0, 0.003, -6.15], [0.011, 3.867, -6.157], [-3.889, 3.869, -6.151], [-3.855, 7.74, -6.157], [0.0, 1.935, -4.788], [0.0, 5.804, -4.788], [-3.869, 5.804, -4.788], [-3.869, 9.673, -4.788], [-1.935, 9.673, -3.42], [1.935, 1.935, -3.42], [1.935, 5.804, -3.42], [-1.935, 5.804, -3.42], [-5.804, 7.738, -2.052], [1.935, 3.869, -2.052], [-1.935, 3.869, -2.052], [-1.935, 7.738, -2.052], [-3.869, 3.869, -0.684], [-3.869, 7.738, -0.684], [0.0, 0.0, -0.684], [0.0, 3.869, -0.684], [-3.869, 5.804, 0.684], [-3.869, 9.673, 0.684], [0.0, 1.935, 0.684], [0.0, 5.804, 0.684], [1.935, 5.804, 2.052], [-1.935, 5.804, 2.052], [-5.804, 5.804, 2.052], [1.935, 1.935, 2.052], [-1.935, 3.869, 3.42], [-1.935, 7.738, 3.42], [-5.804, 7.738, 3.42], [1.935, 3.869, 3.42], [0.0, 0.0, 4.788], [0.0, 3.869, 4.788], [-3.869, 3.869, 4.788], [-3.869, 7.738, 4.788], [-0.002, 1.932, 6.16], [0.004, 5.802, 6.159], [-3.875, 5.806, 6.17], [-3.867, 9.674, 6.164], [-5.804, 9.665, 7.52], [-1.929, 5.792, 7.519], [1.935, 5.798, 7.528], [-5.811, 5.825, 7.542], [-1.936, 7.735, 8.881], [1.957, 3.848, 8.896], [-1.895, 3.86, 8.896], [-5.823, 7.768, 8.942], [-3.848, 3.863, 10.217], [-3.857, 7.773, 10.244], [0.057, 3.826, 10.286], [3.838, 3.862, 10.316], [-0.161, 5.8, 11.538], [-4.042, 5.73, 11.652], [-3.769, 9.685, 11.758], [-0.202, 2.002, 11.805], [1.867, 2.416, 12.426], [-2.012, 5.489, 12.606], [-3.742, 7.677, 12.716], [-0.016, 0.029, 12.798], [-0.024, 7.536, 13.034], [-5.808, 5.843, 13.146], [-1.608, 3.261, 13.383], [0.297, 4.802, 13.472], [-5.722, 8.194, 13.842], [-3.575, 5.861, 14.207], [0.236, 2.078, 14.307], [2.114, 3.654, 14.512], [-3.235, 8.704, 14.937], [-0.795, 6.196, 14.958], [-3.394, 11.128, 15.393], [1.713, 5.96, 15.39], [-0.948, 8.476, 15.586], [-0.146, 4.059, 15.939], [-2.806, 6.613, 16.278], [-5.379, 9.285, 15.967], [-0.085, 1.629, 16.605], [-2.597, 4.112, 16.627], [-5.269, 6.789, 16.678], [0.973, 5.231, 17.641], [-1.572, 7.852, 17.826], [-4.169, 10.416, 17.652], [1.15, 2.813, 18.197], [-1.455, 5.381, 18.235], [-4.023, 7.971, 18.252], [-0.805, 0.883, 18.808], [-3.362, 3.422, 18.882], [-5.998, 6.057, 18.907], [-0.921, 3.325, 19.366], [-3.521, 5.892, 19.409], [-6.086, 8.496, 19.385], [1.875, 3.541, 20.455], [-0.729, 6.115, 20.487], [-3.308, 8.693, 20.502], [-2.154, 2.139, 20.968], [-4.721, 4.712, 21.066], [-7.269, 7.263, 20.986], [-0.201, 4.038, 21.606], [-2.789, 6.637, 21.673], [-5.362, 9.213, 21.635], [-0.102, 1.579, 22.08], [-2.607, 4.219, 22.174], [-5.218, 6.797, 22.221], [0.965, 5.277, 23.197], [-1.605, 7.83, 23.29], [-4.123, 10.405, 23.221], [1.127, 2.799, 23.6], [-1.458, 5.366, 23.942], [-4.044, 7.965, 23.937]]}, "structure_relaxed_in_r2scan": {"lattice_angstrom": [[3.869, 3.869, 0.0], [-7.738, 7.738, 0.0], [1.93, 1.828, 38.415]], "species": ["Ni", "Ni", "Ni", "Ge", "Ge", "Ge", "Ni", "Ge", "Ge", "Ge", "Ni", "Ni", "Ni", "Ni", "Ni", "Al", "P", "P", "P", "P", "Al", "Al", "Al", "Al", "P", "P", "P", "P", "Al", "Al", "Al", "Al", "P", "P", "P", "P", "Al", "Al", "Al", "Al", "P", "P", "P", "P", "Al", "Al", "Al", "Al", "P", "P", "P", "P", "Al", "Al", "Al", "Al", "P", "P", "P", "P", "Al", "Al", "Al", "Al", "P", "P", "P", "P", "Al", "Al", "Al", "Al", "P", "P", "P", "P", "Al", "Al", "Al", "Al", "P", "P", "P", "P", "Ni", "Ni", "Ni", "Ni", "Ni", "Ni", "Ge", "Ni", "Ge", "Ge", "Ni", "Ge", "Ge", "Ge", "Ni", "Ni", "Ni", "Ni", "Ni", "Ni", "Ge", "Ge", "Ge", "Ge", "Ge", "Ge", "Ni", "Ni", "Ni", "Ni", "Ni", "Ni", "Ge", "Ge", "Ge", "Ge", "Ge", "Ge", "Ni", "Ni", "Ni", "Ni", "Ni", "Ni", "Ge", "Ge", "Ge", "Ge", "Ge", "Ge", "Ni", "Ni", "Ni"], "cartesian_positions_angstrom": [[-1.445, 5.499, -14.106], [1.173, 3.005, -14.13], [-3.977, 8.139, -13.967], [-1.6, 7.837, -13.409], [0.996, 5.315, -13.519], [-4.254, 10.547, -13.508], [-3.842, 5.881, -12.732], [-0.168, 1.764, -12.805], [-5.636, 7.382, -12.49], [-2.223, 4.145, -12.392], [-5.679, 9.678, -11.748], [0.065, 3.929, -11.75], [-0.463, 7.755, -11.297], [-7.561, 7.781, -11.324], [-1.954, 2.089, -11.296], [-3.02, 7.791, -11.289], [-3.858, 5.8, -10.316], [-0.117, 5.741, -10.437], [-3.871, 9.755, -10.238], [0.058, 2.062, -10.288], [-5.78, 5.858, -8.909], [-1.914, 5.788, -8.921], [-5.778, 9.672, -8.859], [1.834, 5.821, -8.891], [-1.927, 7.749, -7.566], [1.929, 3.889, -7.535], [-5.802, 7.749, -7.502], [-1.949, 3.872, -7.523], [-0.007, 0.004, -6.155], [-0.008, 3.867, -6.163], [-3.883, 3.871, -6.163], [-3.846, 7.742, -6.165], [0.0, 1.935, -4.788], [0.0, 5.804, -4.788], [-3.869, 5.804, -4.788], [-3.869, 9.673, -4.788], [-1.935, 9.673, -3.42], [1.935, 1.935, -3.42], [1.935, 5.804, -3.42], [-1.935, 5.804, -3.42], [-5.804, 7.738, -2.052], [1.935, 3.869, -2.052], [-1.935, 3.869, -2.052], [-1.935, 7.738, -2.052], [-3.869, 3.869, -0.684], [-3.869, 7.738, -0.684], [0.0, 0.0, -0.684], [0.0, 3.869, -0.684], [-3.869, 5.804, 0.684], [-3.869, 9.673, 0.684], [0.0, 1.935, 0.684], [0.0, 5.804, 0.684], [1.935, 5.804, 2.052], [-1.935, 5.804, 2.052], [-5.804, 5.804, 2.052], [1.935, 1.935, 2.052], [-1.935, 3.869, 3.42], [-1.935, 7.738, 3.42], [-5.804, 7.738, 3.42], [1.935, 3.869, 3.42], [0.0, 0.0, 4.788], [0.0, 3.869, 4.788], [-3.869, 3.869, 4.788], [-3.869, 7.738, 4.788], [0.008, 1.935, 6.16], [0.006, 5.803, 6.159], [-3.87, 5.806, 6.17], [-3.863, 9.675, 6.164], [-5.796, 9.678, 7.533], [-1.926, 5.795, 7.533], [1.942, 5.808, 7.531], [-5.805, 5.825, 7.55], [-1.927, 7.741, 8.897], [1.962, 3.871, 8.906], [-1.878, 3.862, 8.906], [-5.82, 7.77, 8.946], [-3.833, 3.861, 10.229], [-3.852, 7.779, 10.255], [0.067, 3.85, 10.316], [3.847, 3.842, 10.323], [-0.139, 5.805, 11.564], [-4.016, 5.73, 11.666], [-3.77, 9.693, 11.78], [-0.213, 2.05, 11.864], [1.87, 2.331, 12.476], [-1.99, 5.5, 12.632], [-3.774, 7.688, 12.706], [-0.031, 0.05, 12.77], [-0.059, 7.6, 13.053], [-5.81, 5.816, 13.162], [-1.646, 3.274, 13.403], [0.305, 4.772, 13.505], [-5.74, 8.167, 13.881], [-3.571, 5.887, 14.218], [0.207, 2.088, 14.298], [2.123, 3.63, 14.539], [-3.25, 8.676, 14.948], [-0.807, 6.192, 14.962], [-3.397, 11.119, 15.41], [1.704, 5.952, 15.397], [-0.964, 8.487, 15.566], [-0.175, 4.051, 15.973], [-2.792, 6.615, 16.282], [-5.382, 9.289, 15.991], [-0.096, 1.617, 16.611], [-2.654, 4.102, 16.648], [-5.277, 6.765, 16.708], [0.997, 5.24, 17.638], [-1.556, 7.864, 17.809], [-4.154, 10.421, 17.658], [1.142, 2.8, 18.174], [-1.452, 5.369, 18.202], [-4.022, 7.966, 18.241], [-0.805, 0.867, 18.811], [-3.372, 3.419, 18.89], [-5.991, 6.044, 18.919], [-0.913, 3.333, 19.338], [-3.496, 5.901, 19.402], [-6.076, 8.495, 19.37], [1.855, 3.514, 20.418], [-0.745, 6.095, 20.459], [-3.322, 8.676, 20.482], [-2.142, 2.113, 20.897], [-4.726, 4.71, 21.009], [-7.283, 7.262, 20.946], [-0.212, 4.036, 21.576], [-2.774, 6.63, 21.658], [-5.364, 9.207, 21.619], [-0.115, 1.567, 22.042], [-2.642, 4.178, 22.104], [-5.228, 6.77, 22.173], [0.981, 5.29, 23.117], [-1.585, 7.87, 23.226], [-4.12, 10.427, 23.163], [1.108, 2.801, 23.548], [-1.474, 5.363, 23.808], [-4.024, 7.931, 23.862]]}}], "notes_on_the_results": {"notes": ["in cells 1, 2 and 4 the two interfaces together are rich in the semiconductor's anions, as the search could choose among a face's endings and add atoms; a real contact with fewer to draw on could have another barrier", "the chemical potentials given are in the middle of the range that the two crystals allow; the search could add or remove atoms at those, as if from a reservoir, and the interface energy includes what that gained; had the two crystals been their only source, with pure elements left over, the same cells would give about 1.8 J/m², or less if those elements reacted in turn", "in 1 of its 4 cells the two crystals have mixed, so the interface isn't abrupt: the barrier there is that of the mixed layer found, and not of the contact's own crystal and face, and the interface energy includes the heat of that reaction, as far as this thin cell and short search let it go"]}, "run_times": ["structure search with the learned potential PET-MAD, 7 runs (135 to 225 atoms): 473 to 1,593 s each on 16 vCPUs (AMD EPYC, Intel Xeon).", "r²SCAN relaxation in our DFT code, 4 runs (137 to 217 atoms): 105 to 290 s each on 16 vCPUs (AMD EPYC).", "r²SCAN single point in our DFT code (195 atoms): 1,270 s on 16 vCPUs (AMD EPYC).", "r²SCAN single point in our DFT code, 2 runs (137 to 154 atoms): 167 to 272 s each on 16 vCPUs (AMD EPYC, Intel Xeon).", "r²SCAN single point in our DFT code (217 atoms): 210 s on 60 vCPUs (AMD EPYC)."]}